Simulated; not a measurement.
{"formula": "CrMn2GeN", "space_group": "P-4m2", "property": "orbital make-up of the electronic states", "method": {"name": "r²SCAN, with Löwdin's projections of the states", "program": "our DFT code", "known_error": "In our tests on 61 crystals, our DFT code and VASP agreed within 0.05 eV on a centre and 1 point on a share nine times in ten, but another choice of orbitals often changes a share by 10 to 60% of itself, and typically moves a centre by 0.1 eV, or by 0.3 for an early metal's d and 0.7 for a metal's p."}, "notes": ["Our DFT code projects the states on free atoms' orbitals, made orthogonal by Löwdin's method, and our own script averages over energy, so counts and shares are approximate.", "A shell's centre is the mean energy of the middle 80% of its filled states, over all its element's atoms, and its marks are the means around their 10% and 90% points. Its count includes its share of the bonds, so a formally empty shell has one too.", "What a shell has below the lowest energy that is counted, as in the 2s bands of N, O and F, is left out, so its count can be short.", "Energies are from the Fermi level, and states are counted down to −12 eV, or −17 for Ge 4s. A shell may have gaps between its marks, so its centre is a mean and needn't be a level. Weight in a distant band can pull a mark far out, and the centre too.", "Densities of states are of both spins, and are converged to about 5%, except beside narrow peaks and in dips. Those at the Fermi level are averaged over about 0.1 eV, so beside a steep edge they take in its tail.", "The rest of the states lies in shells that aren't named, such as most elements' outer s, or in no orbital, as between the atoms. Most metals' empty p shells aren't projected on, so their neighbours' counts and shares take in part of that weight.", "The remaining notes are on the crystal's structure and ground state.", "r²SCAN can give a metal moments that are too large, or that the real one lacks, and can choose the wrong order.", "r²SCAN's large moments on Mn made several metals' volumes over 5% too large in our tests."], "values": {"filled_shells": {"Cr 3d": {"electrons_per_atom": 4.9, "centre_eV": -2.48, "lower_mark_eV": -5.9, "upper_mark_eV": -0.8}, "Mn 3d": {"electrons_per_atom": 5.5, "centre_eV": -3.25, "lower_mark_eV": -5.9, "upper_mark_eV": -1.1}, "Ge 4s": {"electrons_per_atom": 1.6, "centre_eV": -9.22, "lower_mark_eV": -10.4, "upper_mark_eV": -3.2}, "Ge 4p": {"electrons_per_atom": 3.4, "centre_eV": -3.52, "lower_mark_eV": -6.1, "upper_mark_eV": -0.8}, "N 2p": {"electrons_per_atom": 4.4, "centre_eV": -6.09, "lower_mark_eV": -7.6, "upper_mark_eV": -2.6}}, "states_at_the_fermi_level_per_eV_per_atom": 0.32, "mean_states_per_eV_per_atom_in_ranges_from_the_fermi_level": {"−1.5 to 0 eV": 0.54, "−0.3 to 0 eV": 0.29, "0 to 0.3 eV": 0.37, "0 to 1.5 eV": 0.63}, "shares_at_the_fermi_level_percent": {"Mn 3d": 43, "Cr 3d": 24, "Ge 4p": 18, "N 2p": 4, "Ge 4s": 2, "the rest": 8}, "states_at_the_fermi_level_per_eV_per_atom_of_its_element": {"Cr 3d": 0.38, "Mn 3d": 0.34, "Ge 4s": 0.035, "Ge 4p": 0.29, "N 2p": 0.069}}, "structure": {"cell": {"a": 3.98, "c": 4.035}, "sites": [["Cr", "1a", 0, 0, 0], ["Mn", "2g", 0, 0.5, 0.4659], ["Ge", "1b", 0.5, 0.5, 0], ["N", "1d", 0, 0, 0.5]], "relaxed_in": "r²SCAN", "starting_structure": "a calculated one from the Alexandria database"}, "ground_state": {"method": "r²SCAN", "program": "our DFT code", "energy_above_hull_meV_per_atom": 80, "magnetic_order": "antiferromagnetic"}, "notes_on_the_results": {"notes": ["Within 1.5 eV of the Fermi level the density of states, per eV and atom and averaged over about 0.1 eV, is highest (1.14) at the upper end of that range. Within 1.5 eV of the Fermi level it is lowest (0.28) at −0.25 eV.", "The remaining notes are on the crystal's structure and ground state.", "The crystal's relaxation began in space group P4/mmm with 5 atoms in the primitive cell, and didn't keep that symmetry."]}, "run_times": {"this_property": ["Our DFT code, r²SCAN single point with density of states (10 atoms, 405 k-points, 2,312-point k-mesh for the density of states, spin-polarised): 55 s on 16 vCPUs (Intel Xeon)."]}}